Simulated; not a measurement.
{"formula": "Y5Ga2Bi", "space_group": "I4/mcm", "property": "orbital make-up of the electronic states", "method": {"name": "r²SCAN, with Löwdin's projections of the states", "program": "our DFT code", "known_error": "In our tests on 61 crystals, our DFT code and VASP agreed within 0.05 eV on a centre and 1 point on a share nine times in ten, but another choice of orbitals often changes a share by 10 to 60% of itself, and typically moves a centre by 0.1 eV, or by 0.3 for an early metal's d and 0.7 for a metal's p."}, "notes": ["Our DFT code projects the states on free atoms' orbitals, made orthogonal by Löwdin's method, and our own script averages over energy, so counts and shares are approximate.", "A shell's centre is the mean energy of the middle 80% of its filled states, over all its element's atoms, and its marks are the means around their 10% and 90% points. Its count includes its share of the bonds, so a formally empty shell has one too.", "Energies are from the Fermi level, and states are counted down to −17 eV. A shell may have gaps between its marks, so its centre is a mean and needn't be a level. Weight in a distant band can pull a mark far out, and the centre too.", "Densities of states are of both spins, and are converged to about 5%, except beside narrow peaks and in dips. Those at the Fermi level are averaged over about 0.1 eV, so beside a steep edge they take in its tail.", "The rest of the states lies in shells that aren't named, such as most elements' outer s, or in no orbital, as between the atoms. Most metals' empty p shells aren't projected on, so their neighbours' counts and shares take in part of that weight.", "The d shell of Y is wide enough to take in part of the neighbours' states, so its weight in the filled states and at the Fermi level can be too high.", "These states are calculated without spin–orbit coupling, which would split Bi 6p."], "structure": {"cell": {"a": 8.109, "c": 13.198}, "sites": [["Y", "4c", 0, 0, 0], ["Y", "16l", 0.1531, 0.6531, 0.14], ["Ga", "8h", 0.3509, 0.8509, 0], ["Bi", "4a", 0, 0, 0.25]], "relaxed_in": "r²SCAN", "starting_structure": "a calculated one from the Alexandria database"}, "values": {"filled_shells": {"Y 4d": {"electrons_per_atom": 2.0, "centre_eV": -1.72, "lower_mark_eV": -5.2, "upper_mark_eV": -0.2}, "Ga 4s": {"electrons_per_atom": 1.2, "centre_eV": -6.29, "lower_mark_eV": -7.1, "upper_mark_eV": -4.2}, "Ga 4p": {"electrons_per_atom": 2.5, "centre_eV": -1.65, "lower_mark_eV": -3.7, "upper_mark_eV": -0.6}, "Bi 6s": {"electrons_per_atom": 1.6, "centre_eV": -11.51, "lower_mark_eV": -11.6, "upper_mark_eV": -10.7}, "Bi 6p": {"electrons_per_atom": 3.8, "centre_eV": -3.15, "lower_mark_eV": -4.0, "upper_mark_eV": -1.5}}, "states_at_the_fermi_level_per_eV_per_atom": 0.71, "mean_states_per_eV_per_atom_in_ranges_from_the_fermi_level": {"−1.5 to 0 eV": 0.8, "−0.3 to 0 eV": 0.72, "0 to 0.3 eV": 1.0, "0 to 1.5 eV": 0.85}, "shares_at_the_fermi_level_percent": {"Y 4d": 77, "Ga 4p": 11, "Bi 6p": 1, "Ga 4s": 1, "the rest": 10}, "states_at_the_fermi_level_per_eV_per_atom_of_its_element": {"Y 4d": 0.88, "Ga 4s": 0.024, "Ga 4p": 0.32, "Bi 6s": 0.011, "Bi 6p": 0.069}}, "ground_state": {"method": "r²SCAN", "program": "our DFT code", "energy_above_hull_meV_per_atom": 5, "magnetic_order": "none"}, "notes_on_the_results": {"notes": ["Within 1.5 eV of the Fermi level the density of states, per eV and atom and averaged over about 0.1 eV, is highest (1.54) at −1.15 eV. It stays above half of that from −1.43 to −0.93 eV. Within 1.5 eV of the Fermi level it is lowest (0.29) at −0.65 eV."]}, "run_times": {"this_property": ["Our DFT code, r²SCAN single point with density of states (16 atoms, 6×6×6 k-mesh, 10×10×10 k-mesh for the density of states): 39 s on 16 vCPUs (AMD EPYC)."]}}